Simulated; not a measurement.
{"material": "amorphous SiO₂/largely crystalline HfO₂ with an oxide layer of 50% Ga and 50% Lu", "family": "dipole layers between amorphous silica and largely crystalline hafnia", "design": {"dopant": "Ga", "codopant": "Lu", "share": 50}, "added_cations_1e14_per_cm2": {"Ga": 3.63, "Lu": 3.63}, "method": "Learned potentials made this structure. NEP89 quenched the two films, and PET-MAD relaxed them, and then, with every mass set to 25 u, melted the middle of the stack at 5000 K, held it at 3200 K for 4.5 ps, cooled it to 1400 K in 9 ps and then to 100 K, and relaxed it. r²SCAN at 500 eV (PAW, Γ point, dipole correction) then relaxed it for up to 12 steps, towards 0.12 eV/Å. Atoms tagged 0 stayed where the potentials put them, and those tagged 2 moved as one body. The undoped stacks' and crystalline oxides' values were calculated beforehand in the DFT code, with the same PAW files. A threshold shift is the vacuum step of a blank, which is the same stack with a layer of HfO₂, less this stack's.", "check_against_measurements": "This method missed its check: for six elements, differences between mean shifts were 0.32 V off, where 0.25 was allowed and predicting no change gives 0.44. That supports a large change's direction, and not its size. The other quantities are unchecked. No measured shift was compared for Ga. No measured shift was compared for Lu.", "limits": "There is no silicon channel, gate metal or fixed charge, and the layer was put at the interface by hand. The potentials have no explicit long-range electrostatics. PET-MAD's energies favour large dipoles more than r²SCAN's do, so it probably exaggerates differences between layers. The slab's free faces can set its gap. The melt's height is fixed by an assumed volume for each oxide, which the added thickness mostly repeats.", "note": "This is one small glass. Its step scatters from glass to glass by 0.6 to 1.2 V, depending on the layer, so only the mean of many is a prediction. A state's shares are as the DFT code divides it among the atoms, and another division would give other shares.", "zero_of_the_shifts": "The blank only adds HfO₂ to HfO₂, which should shift nothing, yet its vacuum step lies 0.26 ± 0.05 V from that of the stack with no layer, for an unknown cause. So the zero of these shifts is unsure by about that much, and those from the blank were mostly more negative than the measured ones.", "threshold_shift_of_all_cells_V": {"mean": 0.022, "standard_error": 0.071, "cells": 127, "mean_from_the_stack_with_no_layer": 0.288}, "r2SCAN": {"vacuum_step_hafnia_less_silica_eV": -1.624, "slab_gap_eV": 3.69, "highest_filled_state_shares": {"O": 0.94, "Si": 0.01, "Hf": 0.03, "Lu": 0.01, "Ga": 0.02}, "lowest_empty_state_shares": {"O": 0.41, "Si": 0.0, "Hf": 0.57, "Lu": 0.0, "Ga": 0.02}, "threshold_shift_V": 0.105, "largest_force_left_eV_per_angstrom": 0.117, "dopants": {"Ga": {"effective_coordination_number": 4.16, "oxygen_bond_angstrom": 1.871, "share_of_its_oxygens_on_Si": 0.18, "share_of_its_oxygens_on_Hf": 0.88}, "Lu": {"effective_coordination_number": 4.39, "oxygen_bond_angstrom": 2.171, "share_of_its_oxygens_on_Si": 0.58, "share_of_its_oxygens_on_Hf": 0.53}}, "Si_O_Si_bridges": 41, "oxygens_on_one_Si": 14, "O_O_bonds": 0}, "structure_from_the_learned_potentials": {"cell_angstrom": [10.5, 10.5, 29.0], "elements": "O Si O Si O O O Si O O Si Si O O Si Si O Si O Si O O O O O O Si O O Si Si O Si O O O O O O O O O Si O Si Si Si Si O O O O O O O O Si Si O O O O Si Si O O Si O O O O Si O O Hf O Hf O O O O O O O Hf Hf O Hf O O O O O O O O O O O Hf O Hf O O O Hf Hf O Hf O Hf O O O O Hf O O O O O Hf Hf Hf O Hf O Hf O O O O O Hf Hf O Hf Hf Hf O Hf O Hf O O Lu O Ga O Lu Ga O Ga O Ga O O O O O O O Lu Lu", "tags": "10011010111001110001011000111001110010000001100101111000100010110011111012112111111111122212211122222221211122212221212122211111222121122221112211111111111111111111", "positions_angstrom": [[5.933, 1.837, 12.384], [8.084, 5.656, 6.613], [2.458, 1.23, 7.809], [2.488, 1.351, 14.021], [3.927, 6.036, 9.963], [4.621, 7.228, 5.518], [2.028, 3.305, 9.892], [8.967, 0.831, 7.198], [6.364, 6.274, 12.357], [8.428, 6.151, 10.682], [2.449, 4.422, 13.713], [7.81, 8.662, 6.815], [7.625, 8.585, 8.448], [9.85, 4.052, 9.956], [2.983, 6.31, 11.288], [6.538, 9.108, 9.51], [8.011, 5.58, 8.242], [2.859, 3.557, 5.78], [8.404, 7.239, 6.286], [7.709, 5.36, 11.89], [5.014, 1.647, 7.256], [6.185, 7.649, 15.027], [8.304, 1.582, 11.341], [6.356, 9.006, 6.183], [0.539, 3.223, 7.978], [4.599, 8.04, 7.982], [6.842, 2.375, 11.187], [0.244, 3.089, 12.171], [8.62, 5.236, 13.176], [5.016, 5.669, 5.932], [3.93, 6.607, 8.408], [7.282, 9.866, 10.699], [1.222, 7.388, 9.227], [2.427, 5.116, 12.204], [9.648, 1.973, 6.249], [4.716, 5.544, 7.51], [0.751, 1.312, 10.241], [10.43, 6.488, 8.966], [6.643, 5.344, 5.848], [5.637, 10.237, 8.771], [2.336, 6.854, 8.166], [2.965, 3.714, 7.392], [6.07, 1.26, 8.403], [7.132, 3.955, 11.334], [5.512, 7.61, 11.859], [10.417, 3.417, 6.459], [4.815, 8.59, 6.452], [1.889, 7.984, 16.331], [9.85, 0.458, 8.492], [9.881, 9.816, 10.926], [8.538, 9.924, 13.026], [2.85, 2.848, 13.47], [1.72, 7.167, 10.761], [3.967, 4.629, 5.185], [7.546, 1.38, 7.756], [0.984, 8.976, 9.057], [8.511, 10.469, 11.5], [3.644, 0.997, 6.667], [3.87, 9.921, 6.237], [9.304, 4.615, 6.228], [3.636, 5.161, 14.497], [1.226, 3.705, 5.477], [9.219, 5.482, 9.42], [0.531, 2.961, 10.612], [8.76, 9.914, 6.41], [3.258, 1.998, 5.421], [0.247, 10.367, 9.661], [5.768, 7.926, 10.305], [6.113, 2.153, 9.747], [6.639, 3.752, 14.465], [1.041, 8.936, 17.396], [2.073, 2.758, 8.344], [7.893, 1.814, 15.111], [3.252, 9.094, 21.993], [5.891, 1.778, 14.369], [9.548, 0.209, 18.052], [1.5, 7.98, 22.278], [9.428, 8.39, 19.747], [6.976, 9.297, 17.456], [10.172, 0.43, 15.671], [7.772, 0.04, 19.926], [6.887, 7.116, 18.765], [1.633, 2.796, 20.191], [4.89, 8.031, 20.203], [3.185, 1.46, 19.715], [7.485, 7.379, 16.755], [1.404, 8.23, 14.809], [10.251, 0.067, 23.381], [8.499, 4.165, 23.807], [4.998, 4.164, 23.815], [2.985, 1.225, 17.796], [8.502, 1.359, 23.756], [1.503, 9.419, 23.805], [8.775, 2.61, 20.123], [4.357, 5.53, 19.304], [8.549, 8.814, 15.385], [10.25, 9.094, 21.992], [8.499, 9.416, 23.807], [5.0, 6.607, 23.758], [3.252, 5.314, 23.383], [10.247, 1.317, 21.797], [3.252, 0.064, 23.384], [1.497, 6.608, 23.75], [2.558, 4.04, 17.025], [1.496, 1.36, 23.754], [9.843, 10.344, 19.967], [7.329, 3.54, 16.48], [6.872, 3.961, 18.7], [6.751, 0.065, 23.384], [3.253, 3.845, 21.992], [8.499, 2.729, 22.281], [7.303, 1.696, 17.604], [6.746, 3.846, 21.994], [3.252, 1.318, 21.801], [5.001, 9.415, 23.811], [0.939, 0.677, 17.305], [6.745, 6.568, 21.802], [3.959, 7.263, 12.22], [6.748, 9.096, 21.991], [0.105, 5.075, 18.792], [10.25, 6.567, 21.797], [8.499, 7.98, 22.281], [6.749, 5.314, 23.385], [0.143, 7.184, 18.618], [2.031, 1.61, 15.586], [8.233, 0.231, 16.412], [4.901, 2.661, 20.165], [6.223, 5.533, 19.677], [1.503, 4.166, 23.807], [3.252, 6.568, 21.8], [5.004, 1.358, 23.76], [1.71, 7.578, 19.992], [8.502, 6.606, 23.751], [0.724, 4.538, 16.776], [6.774, 1.917, 19.515], [10.251, 3.843, 21.992], [5.0, 7.978, 22.282], [1.502, 2.729, 22.28], [10.251, 5.314, 23.38], [5.17, 0.316, 19.363], [6.352, 9.241, 19.336], [6.673, 5.503, 16.447], [4.999, 2.727, 22.284], [6.749, 1.32, 21.8], [9.232, 4.031, 16.057], [4.461, 9.12, 14.753], [1.426, 0.421, 13.296], [7.229, 9.03, 14.078], [5.13, 2.579, 16.095], [5.64, 5.575, 14.548], [3.402, 2.556, 16.563], [0.338, 2.613, 17.735], [3.379, 6.912, 19.899], [3.472, 8.314, 16.382], [10.449, 3.308, 19.443], [1.45, 6.528, 16.996], [3.972, 0.641, 14.172], [5.811, 8.86, 12.822], [1.272, 0.29, 19.482], [6.288, 10.356, 15.055], [1.021, 4.455, 14.58], [9.278, 6.875, 17.212], [9.592, 3.574, 13.897], [0.025, 9.612, 14.106]]}, "structure_after_r2SCAN": {"cell_angstrom": [10.5, 10.5, 29.0], "elements": "O Si O Si O O O Si O O Si Si O O Si Si O Si O Si O O O O O O Si O O Si Si O Si O O O O O O O O O Si O Si Si Si Si O O O O O O O O Si Si O O O O Si Si O O Si O O O O Si O O Hf O Hf O O O O O O O Hf Hf O Hf O O O O O O O O O O O Hf O Hf O O O Hf Hf O Hf O Hf O O O O Hf O O O O O Hf Hf Hf O Hf O Hf O O O O O Hf Hf O Hf Hf Hf O Hf O Hf O O Lu O Ga O Lu Ga O Ga O Ga O O O O O O O Lu Lu", "tags": "10011010111001110001011000111001110010000001100101111000100010110011111012112111111111122212211122222221211122212221212122211111222121122221112211111111111111111111", "positions_angstrom": [[6.098, 1.872, 12.405], [8.084, 5.656, 6.613], [2.458, 1.23, 7.809], [2.748, 1.349, 13.976], [3.969, 6.041, 9.952], [4.621, 7.228, 5.518], [2.045, 3.333, 9.881], [8.967, 0.831, 7.198], [6.439, 6.262, 12.37], [8.456, 6.204, 10.658], [2.64, 4.397, 13.654], [7.81, 8.662, 6.815], [7.625, 8.585, 8.448], [9.866, 4.063, 9.964], [3.046, 6.336, 11.278], [6.567, 9.13, 9.524], [8.011, 5.58, 8.242], [2.859, 3.557, 5.78], [8.404, 7.239, 6.286], [7.798, 5.387, 11.878], [5.014, 1.647, 7.256], [6.434, 7.636, 15.044], [8.396, 1.607, 11.253], [6.356, 9.006, 6.183], [0.539, 3.223, 7.978], [4.599, 8.04, 7.982], [6.935, 2.402, 11.153], [0.296, 3.063, 12.16], [8.772, 5.319, 13.127], [5.016, 5.669, 5.932], [3.93, 6.607, 8.408], [7.344, 9.892, 10.692], [1.227, 7.388, 9.228], [2.511, 5.13, 12.184], [9.648, 1.973, 6.249], [4.716, 5.544, 7.51], [0.804, 1.325, 10.192], [10.43, 6.488, 8.966], [6.643, 5.344, 5.848], [5.637, 10.237, 8.771], [2.336, 6.854, 8.166], [2.965, 3.714, 7.392], [6.07, 1.26, 8.403], [7.233, 3.981, 11.314], [5.59, 7.606, 11.879], [10.417, 3.417, 6.459], [4.815, 8.59, 6.452], [2.214, 7.994, 16.344], [9.85, 0.458, 8.492], [9.952, 9.835, 10.926], [8.657, 9.999, 13.02], [3.006, 2.829, 13.356], [1.766, 7.175, 10.752], [3.967, 4.629, 5.185], [7.546, 1.38, 7.756], [0.984, 8.976, 9.057], [8.583, 10.5, 11.48], [3.644, 0.997, 6.667], [3.87, 9.921, 6.237], [9.304, 4.615, 6.228], [3.885, 5.088, 14.396], [1.226, 3.705, 5.477], [9.226, 5.484, 9.414], [0.558, 2.966, 10.595], [8.76, 9.914, 6.41], [3.258, 1.998, 5.421], [0.282, 10.378, 9.636], [5.822, 7.941, 10.326], [6.14, 2.16, 9.75], [6.992, 3.757, 14.441], [1.362, 8.934, 17.404], [2.073, 2.758, 8.344], [8.202, 1.81, 15.09], [3.63, 9.081, 21.946], [6.19, 1.783, 14.376], [9.884, 0.211, 18.013], [1.877, 7.967, 22.232], [9.747, 8.373, 19.738], [7.355, 9.277, 17.445], [10.484, 0.378, 15.621], [8.138, 0.039, 19.897], [7.25, 7.093, 18.749], [2.005, 2.776, 20.146], [5.253, 8.004, 20.165], [3.558, 1.394, 19.659], [7.811, 7.359, 16.728], [1.789, 8.327, 14.817], [10.628, 0.054, 23.335], [8.877, 4.151, 23.761], [5.376, 4.151, 23.768], [3.33, 1.228, 17.734], [8.879, 1.345, 23.71], [1.88, 9.405, 23.758], [9.144, 2.601, 20.09], [4.719, 5.508, 19.268], [8.832, 8.782, 15.313], [10.627, 9.081, 21.945], [8.876, 9.403, 23.76], [5.377, 6.594, 23.711], [3.629, 5.301, 23.337], [10.625, 1.304, 21.75], [3.63, 0.05, 23.337], [1.875, 6.595, 23.704], [2.855, 4.06, 16.956], [1.874, 1.347, 23.707], [10.2, 10.336, 19.917], [7.632, 3.537, 16.507], [7.239, 3.946, 18.685], [7.128, 0.052, 23.337], [3.63, 3.831, 21.946], [8.876, 2.716, 22.235], [7.62, 1.666, 17.575], [7.124, 3.832, 21.947], [3.629, 1.304, 21.755], [5.378, 9.402, 23.764], [1.265, 0.676, 17.251], [7.122, 6.555, 21.755], [4.029, 7.287, 12.2], [7.125, 9.083, 21.945], [0.445, 5.077, 18.766], [10.627, 6.553, 21.75], [8.876, 7.967, 22.234], [7.126, 5.3, 23.339], [0.468, 7.172, 18.6], [2.297, 1.63, 15.543], [8.556, 0.212, 16.372], [5.266, 2.633, 20.126], [6.573, 5.518, 19.656], [1.88, 4.153, 23.76], [3.629, 6.554, 21.753], [5.381, 1.345, 23.713], [2.071, 7.568, 19.951], [8.879, 6.592, 23.704], [1.019, 4.54, 16.719], [7.138, 1.897, 19.485], [10.629, 3.829, 21.945], [5.378, 7.964, 22.236], [1.879, 2.715, 22.233], [10.629, 5.301, 23.334], [5.523, 0.27, 19.329], [6.736, 9.219, 19.319], [6.97, 5.492, 16.468], [5.377, 2.714, 22.237], [7.126, 1.306, 21.753], [9.508, 4.035, 16.073], [4.694, 9.143, 14.786], [1.731, 0.365, 13.257], [7.441, 9.001, 14.066], [5.434, 2.636, 16.063], [5.878, 5.54, 14.593], [3.69, 2.572, 16.505], [0.662, 2.601, 17.7], [3.736, 6.892, 19.848], [3.804, 8.272, 16.449], [10.825, 3.306, 19.408], [1.746, 6.529, 16.946], [4.248, 0.688, 14.195], [5.953, 8.832, 12.854], [1.637, 0.278, 19.443], [6.562, 10.358, 15.07], [1.234, 4.445, 14.549], [9.609, 6.881, 17.184], [9.688, 3.613, 13.893], [0.286, 9.576, 14.035]]}, "run_times": ["melt and quench of 2 cells with the learned potential PET-MAD, 64 runs (164 atoms): 2,019 to 6,539 s each on 4 vCPUs (AMD EPYC, Intel Xeon).", "r²SCAN relaxation, 128 runs (164 atoms): 152 to 1,283 s each on 16 vCPUs (AMD EPYC, Intel Xeon).", "HSE06 single point, 3 runs (164 atoms): 629 to 732 s each on 16 vCPUs (AMD EPYC)."]}